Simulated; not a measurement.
{"formula": "Cd4Te3Se", "space_group": "R3m", "property": "a calculation that gave no result", "of": {"calculation": "a switching path"}, "method": {"name": "a switching path, for the crystal as relaxed in r²SCAN+rVV10", "program": "The DFT code for the ground state"}, "notes": ["The remaining notes are on the crystal's structure and ground state.", "Without spin–orbit coupling, a narrow gap in r²SCAN+rVV10 of a compound of Sb, Te, Hg or Tl can be too wide as well as too narrow.", "With spin–orbit coupling a gap in r²SCAN+rVV10 is usually too narrow, so it needn't be nearer the real one than the gap without."], "structure": {"cell": {"a": 4.536, "c": 44.43}, "sites": [["Cd", "3a", 0, 0, 0], ["Cd", "3a", 0, 0, 0.2473], ["Cd", "3a", 0, 0, 0.4948], ["Cd", "3a", 0, 0, 0.7424], ["Te", "3a", 0, 0, 0.184], ["Te", "3a", 0, 0, 0.4315], ["Te", "3a", 0, 0, 0.9364], ["Se", "3a", 0, 0, 0.6829]], "relaxed_in": "r²SCAN+rVV10", "starting_structure": "a calculated one from the Alexandria database"}, "ground_state": {"method": "r²SCAN+rVV10", "program": "dft", "energy_above_hull_meV_per_atom": 14, "magnetic_order": "none"}, "notes_on_the_results": {"notes": ["The polarisation would be the change from a reference, a non-polar structure halfway to the reversed crystal, and each one that DFT was given couldn't be relaxed, or changed too far as it relaxed. The search found only far references, which take a large shear, or a shift of over 1.2 Å for some atom or 0.56 Å as a root mean square. A real crystal may well not switch by so long a route. Of three far references that were found, DFT was given only the one that a learned potential, PET-OMat, chose after relaxing each itself. No value here is the potential's.", "The remaining notes are on the crystal's structure and ground state.", "Another structure of this formula, one from the Materials Project in space group Pmm2, lies 6 meV per atom below the crystal."]}, "run_times": {"this_calculation": ["The learned potential PET-OMat, screening of polarisation-switching paths (8 atoms, 3 paths): 20 s on 4 vCPUs (AMD EPYC).", "r²SCAN+rVV10 relaxation, 3 runs (8 atoms): from 39 s (160 k-points, 9 steps) to 80 s (84 k-points, 30 steps) on 16 vCPUs (AMD EPYC), summing to 3.1 min.", "Together these used 52 vCPU-minutes."]}}